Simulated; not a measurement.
{"formula": "Pd", "space_group": "Fm-3m", "property": "lattice thermal conductivity", "of": {"temperature_K": 300}, "method": {"name": "the phonons' Boltzmann equation with three-phonon, four-phonon and isotope scattering but none by electrons or spins, and wave-like tunnelling between branches, on forces from r²SCAN", "program": "The DFT code, phono3py 4.13 and FourPhonon 1.3, with our own scripts for the force constants", "known_error": "In our test on six metals, against the lattice's part in published calculations that have the electrons' scattering, three came within 15% and three were about 2 to 4 times too high, and four carbides and nitrides that we checked for their high values were 4 to 9 times too high."}, "notes": ["The conductivity is a mean over directions, for the perfect lattice as it is at 0 K, whether or not that survives to this temperature.", "The force constants were fitted to the forces in 66 randomly displaced supercells.", "The forces are those of its ferromagnetic order at 0 K. Heat that the spins carry is left out, and so is their scattering of phonons.", "In r²SCAN the crystal has no gap, or one of under 0.1 eV. Heat that electrons carry, which is most of a good metal's, is left out, and so is their scattering of phonons. In our test, InAs, InSb and black phosphorus, whose calculated gaps are under 0.1 eV, came within 13% of their measured conductivities. Cu, TiC and θ-TaN came within 15% of the lattice's part in published calculations that have that scattering, but W was 4 times as high. Al was about 2 to 3.5 times as high as published even without it.", "The strongest bonds set the cubic forces' share, which says little of a loosely held atom.", "The carriers' medians are weighted by the heat that each mode carries, and that of the free path needn't be the product of the other two. These medians follow whichever modes still carry the heat, so more scattering can raise them.", "Branches are counted from the lowest at each wavevector.", "The phonons' mesh has 29,791 wavevectors, and a listed mode's share of the heat is that of all its equivalent wavevectors together. The modes nearest Γ also stand for the longer waves that the mesh misses, so their shares, and those of the lowest frequencies, depend on the mesh.", "The grains' walls are taken to scatter every phonon.", "The heat capacity and the diffusivity too are the vibrations' alone.", "The supercells' electrons are smeared by 0.2 eV, which weakens any anomaly that comes from the Fermi surface.", "Wavevectors q are in the reciprocal axes of the conventional cell."], "caution": "The crystal's structure or ground state is in some doubt; see the notes after the results.", "structure": {"cell": {"a": 3.912}, "sites": [["Pd", "4a", 0, 0, 0]], "relaxed_in": "r²SCAN", "starting_structure": "a measured one from the Crystallography Open Database"}, "values": {"conductivity_W_per_m_K": 14, "isotopically_pure_conductivity_W_per_m_K": 14, "conductivity_in_100_nm_grains_W_per_m_K": 11, "lattice_thermal_diffusivity_mm2_per_s": 5.1, "isochoric_heat_capacity_MJ_per_m3_K": 2.65, "heat_carriers": {"median_free_path_nm": 11, "median_speed_km_per_s": 2.1, "median_lifetime_ps": 4.2, "percent_of_heat_capacity_that_carries_half_the_heat": 15}, "frequency_below_which_heat_is_carried_cm-1": {"50%": 114, "90%": 162}, "percent_of_heat_by_frequency_cm-1": {"0 to 20": 3, "20 to 40": 9, "40 to 60": 8, "60 to 80": 7, "80 to 100": 11, "100 to 120": 17, "120 to 140": 18, "140 to 160": 15, "160 to 180": 8, "over 180": 4}, "percent_of_heat_by_branch": {"1": 27, "2": 38, "3": 34}, "modes_that_carry_the_most_heat": [{"branch": 3, "at": "q = (2/31, 0, 0)", "equivalent_wavevectors": 6, "frequency_cm-1": 24, "speed_km_per_s": 4.3, "lifetime_ps": 210, "percent_of_heat": 2.7}, {"branch": 3, "at": "q = (1/31, 1/31, 1/31)", "equivalent_wavevectors": 8, "frequency_cm-1": 23, "speed_km_per_s": 4.9, "lifetime_ps": 72, "percent_of_heat": 1.7}, {"branch": 3, "at": "q = (3/31, 1/31, 1/31)", "equivalent_wavevectors": 24, "frequency_cm-1": 42, "speed_km_per_s": 4.6, "lifetime_ps": 34, "percent_of_heat": 1.5}, {"branch": 3, "at": "q = (2/31, 2/31, 0)", "equivalent_wavevectors": 12, "frequency_cm-1": 37, "speed_km_per_s": 4.7, "lifetime_ps": 37, "percent_of_heat": 0.9}, {"branch": 3, "at": "q = (4/31, 2/31, 0)", "equivalent_wavevectors": 24, "frequency_cm-1": 56, "speed_km_per_s": 4.5, "lifetime_ps": 17, "percent_of_heat": 0.6}, {"branch": 3, "at": "q = (4/31, 0, 0)", "equivalent_wavevectors": 6, "frequency_cm-1": 48, "speed_km_per_s": 4.2, "lifetime_ps": 63, "percent_of_heat": 0.6}, {"branch": 1, "at": "q = (3/31, 1/31, 1/31)", "equivalent_wavevectors": 24, "frequency_cm-1": 20, "speed_km_per_s": 2.5, "lifetime_ps": 40, "percent_of_heat": 0.5}, {"branch": 3, "at": "q = (3/31, 3/31, 1/31)", "equivalent_wavevectors": 24, "frequency_cm-1": 57, "speed_km_per_s": 4.6, "lifetime_ps": 13, "percent_of_heat": 0.5}], "heat_capacity_weighted_anharmonic_linewidth_percent_of_frequency": 1.4, "cubic_forces_at_classical_thermal_displacements_percent_of_harmonic": 18, "four_phonon_percent_of_heat_carrying_phonons_scattering": 12, "tunnelling_percent_of_conductivity": 0}, "measured": ["Measured: thermal conductivity 71 W/(m K) (266 to 373 K).", "Measured: thermal conductivity 71.8 W/(m K) (fcc, 300 K)."], "ground_state": {"method": "r²SCAN", "program": "dft", "energy_above_hull_meV_per_atom": 0, "magnetic_order": "ferromagnetic"}, "notes_on_the_results": {"notes": ["The conductivity would be 21% higher without four-phonon scattering, and 19% lower in the relaxation-time approximation.", "Our own correction for the longest sound waves, which phono3py's mesh samples poorly, gives 3% of the conductivity.", "A separate calculation of its harmonic spectrum, by frozen waves, found no imaginary mode at its own wavevectors.", "The remaining notes are on the crystal's structure and ground state.", "Learned potentials relaxed some other structures of this formula and put them higher, and DFT didn't calculate them, so one may still be lower.", "DFT often gives a metal weak moments that the real one lacks, so this one's may not be real."]}, "run_times": {"this_property": ["Drawing of randomly displaced supercells: 1 s on 4 vCPUs (AMD EPYC).", "r²SCAN single point, 70 runs (spin-polarised): from 27 s (16 atoms, 4×4×4 k-mesh) to 7.1 min (32 atoms, 48 k-points) on 16 vCPUs, summing to 2.8 h.", "phono3py and FourPhonon, phonon Boltzmann transport with three-phonon scattering and randomly sampled four-phonon processes, after a fit of force constants to given forces (1 atom, 29,791 three-phonon q-points): 5.0 min on 16 vCPUs (AMD EPYC).", "Together these used 46 vCPU-hours."]}}